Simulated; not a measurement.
{"material": "amorphous SiO₂/largely crystalline HfO₂ with an oxide layer of 75% Ag and 25% B", "family": "dipole layers between amorphous silica and largely crystalline hafnia", "design": {"dopant": "B", "codopant": "Ag", "share": 75}, "added_cations_1e14_per_cm2": {"Ag": 5.44, "B": 1.81}, "method": "Learned potentials made this structure. NEP89 quenched the two films, and PET-MAD relaxed them, and then, with every mass set to 25 u, melted the middle of the stack at 5000 K, held it at 3200 K for 4.5 ps, cooled it to 1400 K in 9 ps and then to 100 K, and relaxed it. r²SCAN at 500 eV (PAW, Γ point, dipole correction) then relaxed it for up to 12 steps, towards 0.12 eV/Å. Atoms tagged 0 stayed where the potentials put them, and those tagged 2 moved as one body. The undoped stacks' and crystalline oxides' values were calculated beforehand in the DFT code, with the same PAW files. A threshold shift is the vacuum step of a blank, which is the same stack with a layer of HfO₂, less this stack's.", "check_against_measurements": "This method missed its check: for six elements, differences between mean shifts were 0.32 V off, where 0.25 was allowed and predicting no change gives 0.44. That supports a large change's direction, and not its size. The other quantities are unchecked. No measured shift was compared for Ag. No measured shift was compared for B.", "limits": "There is no silicon channel, gate metal or fixed charge, and the layer was put at the interface by hand. The potentials have no explicit long-range electrostatics. PET-MAD's energies favour large dipoles more than r²SCAN's do, so it probably exaggerates differences between layers. The slab's free faces can set its gap. The melt's height is fixed by an assumed volume for each oxide, which the added thickness mostly repeats.", "note": "This is one small glass. Its step scatters from glass to glass by 0.6 to 1.2 V, depending on the layer, so only the mean of many is a prediction. A state's shares are as the DFT code divides it among the atoms, and another division would give other shares.", "zero_of_the_shifts": "The blank only adds HfO₂ to HfO₂, which should shift nothing, yet its vacuum step lies 0.26 ± 0.05 V from that of the stack with no layer, for an unknown cause. So the zero of these shifts is unsure by about that much, and those from the blank were mostly more negative than the measured ones.", "threshold_shift_of_all_cells_V": {"mean": -0.777, "standard_error": 0.094, "cells": 124, "mean_from_the_stack_with_no_layer": -0.51}, "r2SCAN": {"vacuum_step_hafnia_less_silica_eV": 0.43, "slab_gap_eV": 2.779, "highest_filled_state_shares": {"Si": 0.0, "O": 0.58, "Hf": 0.03, "B": 0.0, "Ag": 0.39}, "lowest_empty_state_shares": {"Si": 0.05, "O": 0.46, "Hf": 0.04, "B": 0.01, "Ag": 0.44}, "threshold_shift_V": -2.451, "largest_force_left_eV_per_angstrom": 0.105, "dopants": {"Ag": {"effective_coordination_number": 2.72, "oxygen_bond_angstrom": 2.225, "share_of_its_oxygens_on_Si": 0.2, "share_of_its_oxygens_on_Hf": 0.87}, "B": {"effective_coordination_number": 2.99, "oxygen_bond_angstrom": 1.386, "share_of_its_oxygens_on_Si": 0.5, "share_of_its_oxygens_on_Hf": 0.5}}, "Si_O_Si_bridges": 44, "oxygens_on_one_Si": 8, "O_O_bonds": 0}, "structure_from_the_learned_potentials": {"cell_angstrom": [10.5, 10.5, 28.0], "elements": "Si O O Si O O Si O O O O O O O O O O O Si Si O Si O O O O Si Si O O Si O O Si Si O Si O Si Si O O O O Si Si O O O O O O O Si Si O O O Si Si Si O O Si O O O Si O O O Si O Hf Hf O Hf O O O Hf O O Hf O O O O O O Hf Hf Hf O O O O Hf O Hf Hf O O Hf Hf O O Hf O Hf Hf O Hf O Hf O Hf O O O O O Hf O O Hf O O O Hf O O O O O O O O O O O Hf O Hf B O Ag O Ag O O Ag Ag B Ag O Ag O", "tags": "11011001011100100110111101100100010001010000011110010010001101101000101011122212211221222112121122221112122112222112111122112212112121122122111211111111111111", "positions_angstrom": [[4.482, 10.008, 11.232], [3.697, 6.724, 9.51], [6.627, 9.704, 5.145], [10.329, 0.843, 10.9], [8.252, 6.025, 11.511], [6.718, 4.893, 7.339], [4.509, 2.993, 8.052], [5.94, 2.798, 8.764], [7.6, 8.615, 7.437], [0.673, 0.723, 12.261], [5.439, 6.078, 11.469], [7.508, 9.599, 9.935], [5.556, 5.339, 5.002], [1.045, 4.351, 5.662], [4.237, 9.918, 9.64], [8.348, 3.036, 8.002], [1.243, 9.675, 5.276], [7.018, 4.57, 10.006], [1.412, 6.195, 10.827], [0.204, 8.68, 6.052], [4.383, 8.428, 11.621], [7.508, 10.21, 11.423], [3.338, 0.42, 11.909], [0.058, 5.997, 11.708], [4.457, 6.346, 7.121], [8.693, 0.907, 11.306], [4.096, 6.925, 11.082], [7.862, 9.688, 6.222], [9.864, 2.401, 5.965], [9.607, 4.615, 9.97], [4.021, 10.445, 8.162], [7.293, 3.114, 5.554], [2.915, 6.08, 5.029], [0.444, 3.692, 9.494], [3.371, 5.82, 8.184], [4.822, 3.277, 6.472], [7.117, 3.914, 8.583], [0.097, 10.037, 9.983], [1.555, 5.878, 5.918], [6.851, 6.002, 10.675], [3.652, 4.265, 8.601], [3.831, 10.454, 5.041], [1.917, 5.953, 7.499], [3.85, 1.557, 8.251], [6.113, 4.17, 6.0], [2.114, 0.462, 13.009], [6.753, 7.15, 9.535], [0.829, 2.645, 16.767], [5.944, 0.146, 11.636], [1.891, 1.73, 5.894], [5.171, 9.845, 7.18], [2.327, 1.678, 14.056], [8.015, 0.734, 6.71], [0.844, 2.901, 6.399], [7.686, 9.262, 14.319], [9.223, 9.119, 5.544], [2.683, 10.059, 7.326], [0.941, 3.118, 8.012], [0.144, 8.585, 9.227], [7.745, 8.303, 9.005], [2.395, 0.167, 5.839], [2.709, 6.4, 11.804], [7.983, 9.301, 12.674], [8.362, 2.306, 6.531], [1.198, 7.555, 9.92], [4.749, 7.971, 5.122], [0.517, 7.113, 5.661], [4.431, 6.442, 5.507], [9.24, 7.791, 9.361], [0.293, 8.938, 7.659], [0.217, 2.279, 10.272], [5.069, 9.499, 5.581], [3.544, 6.79, 15.526], [9.429, 7.244, 17.445], [0.959, 9.206, 18.89], [3.66, 9.054, 21.179], [4.777, 7.305, 21.468], [6.142, 0.302, 22.94], [0.012, 8.891, 17.123], [3.658, 5.559, 21.179], [4.775, 0.304, 21.465], [3.586, 2.383, 16.921], [8.442, 5.746, 16.331], [7.441, 9.048, 22.568], [3.66, 2.056, 21.177], [10.13, 7.449, 19.315], [8.91, 5.551, 21.18], [6.186, 2.048, 20.982], [8.585, 0.298, 22.99], [8.613, 3.027, 15.021], [6.682, 7.224, 16.016], [2.192, 9.052, 22.572], [0.353, 2.069, 18.732], [3.336, 3.806, 22.992], [3.902, 4.425, 15.275], [4.866, 3.383, 19.178], [8.585, 3.796, 22.989], [4.775, 3.807, 21.465], [8.59, 7.3, 22.996], [7.437, 2.047, 22.566], [7.685, 1.489, 16.478], [0.3, 5.626, 17.363], [5.621, 5.875, 17.205], [2.189, 2.054, 22.567], [2.279, 3.073, 15.441], [0.893, 3.805, 22.941], [8.912, 9.048, 21.179], [1.423, 5.187, 18.959], [9.027, 2.513, 17.594], [10.029, 7.3, 21.471], [10.025, 3.799, 21.466], [0.94, 9.043, 20.988], [7.44, 5.549, 22.568], [3.173, 5.214, 17.904], [6.158, 9.184, 18.73], [3.341, 7.307, 22.998], [3.532, 1.771, 18.838], [4.921, 7.56, 19.366], [7.138, 0.202, 17.835], [4.774, 0.224, 19.324], [6.188, 9.046, 20.984], [6.148, 7.3, 22.942], [4.896, 4.029, 17.3], [6.276, 2.822, 16.535], [6.143, 3.803, 22.94], [2.189, 5.555, 22.571], [5.242, 8.536, 17.001], [0.936, 2.048, 20.984], [0.804, 4.356, 14.887], [9.792, 4.102, 16.238], [6.188, 5.55, 20.983], [7.909, 0.273, 14.855], [0.938, 5.548, 20.986], [10.247, 3.915, 19.381], [1.962, 0.511, 18.543], [3.336, 0.306, 22.99], [8.909, 2.047, 21.176], [2.098, 3.232, 19.08], [0.898, 7.299, 22.947], [0.894, 0.304, 22.941], [10.084, 0.275, 19.367], [3.913, 7.105, 17.724], [2.189, 7.617, 18.585], [10.026, 0.299, 21.466], [9.449, 5.516, 11.042], [7.577, 7.863, 17.883], [7.377, 2.746, 19.203], [8.481, 8.134, 15.211], [4.068, 8.976, 14.425], [6.201, 8.667, 14.554], [2.077, 9.5, 13.677], [8.712, 2.098, 13.168], [0.94, 9.194, 15.342], [4.328, 5.75, 15.068], [6.96, 4.331, 14.461], [1.574, 4.766, 10.025], [1.466, 6.482, 14.559], [5.592, 5.992, 14.586]]}, "structure_after_r2SCAN": {"cell_angstrom": [10.5, 10.5, 28.0], "elements": "Si O O Si O O Si O O O O O O O O O O O Si Si O Si O O O O Si Si O O Si O O Si Si O Si O Si Si O O O O Si Si O O O O O O O Si Si O O O Si Si Si O O Si O O O Si O O O Si O Hf Hf O Hf O O O Hf O O Hf O O O O O O Hf Hf Hf O O O O Hf O Hf Hf O O Hf Hf O O Hf O Hf Hf O Hf O Hf O Hf O O O O O Hf O O Hf O O O Hf O O O O O O O O O O O Hf O Hf B O Ag O Ag O O Ag Ag B Ag O Ag O", "tags": "11011001011100100110111101100100010001010000011110010010001101101000101011122212211221222112121122221112122112222112111122112212112121122122111211111111111111", "positions_angstrom": [[4.436, 10.001, 11.231], [3.692, 6.725, 9.5], [6.627, 9.704, 5.145], [10.251, 0.833, 10.863], [8.233, 6.039, 11.477], [6.718, 4.893, 7.339], [4.509, 2.993, 8.052], [5.945, 2.791, 8.74], [7.6, 8.615, 7.437], [0.598, 0.673, 12.198], [5.423, 6.079, 11.447], [7.445, 9.568, 9.904], [5.556, 5.339, 5.002], [1.045, 4.351, 5.662], [4.23, 9.904, 9.628], [8.348, 3.036, 8.002], [1.243, 9.675, 5.276], [6.991, 4.547, 10.012], [1.393, 6.189, 10.825], [0.204, 8.68, 6.052], [4.34, 8.424, 11.609], [7.451, 10.17, 11.397], [3.274, 0.422, 11.856], [0.032, 6.002, 11.686], [4.457, 6.346, 7.121], [8.618, 0.876, 11.25], [4.071, 6.919, 11.086], [7.862, 9.688, 6.222], [9.864, 2.401, 5.965], [9.582, 4.639, 9.93], [4.021, 10.445, 8.162], [7.293, 3.114, 5.554], [2.915, 6.08, 5.029], [0.412, 3.692, 9.49], [3.371, 5.82, 8.184], [4.822, 3.277, 6.472], [7.117, 3.914, 8.583], [0.03, 10.04, 9.93], [1.555, 5.878, 5.918], [6.829, 5.992, 10.661], [3.652, 4.265, 8.601], [3.831, 10.454, 5.041], [1.917, 5.953, 7.499], [3.85, 1.557, 8.251], [6.113, 4.17, 6.0], [2.041, 0.496, 12.949], [6.742, 7.102, 9.482], [0.457, 2.655, 16.604], [5.9, 0.136, 11.622], [1.891, 1.73, 5.894], [5.171, 9.845, 7.18], [2.184, 1.79, 13.889], [8.015, 0.734, 6.71], [0.844, 2.901, 6.399], [7.603, 9.189, 14.246], [9.223, 9.119, 5.544], [2.683, 10.059, 7.326], [0.941, 3.118, 8.012], [0.122, 8.576, 9.225], [7.726, 8.275, 8.997], [2.395, 0.167, 5.839], [2.694, 6.375, 11.783], [7.932, 9.213, 12.599], [8.362, 2.306, 6.531], [1.185, 7.556, 9.915], [4.749, 7.971, 5.122], [0.517, 7.113, 5.661], [4.431, 6.442, 5.507], [9.225, 7.769, 9.341], [0.293, 8.938, 7.659], [0.136, 2.278, 10.243], [5.069, 9.499, 5.581], [3.117, 6.819, 15.342], [9.064, 7.246, 17.223], [0.59, 9.181, 18.713], [3.254, 9.015, 20.971], [4.372, 7.267, 21.26], [5.736, 0.264, 22.732], [-0.305, 8.885, 16.928], [3.253, 5.52, 20.972], [4.369, 0.266, 21.257], [3.196, 2.396, 16.747], [8.009, 5.69, 16.222], [7.035, 9.009, 22.361], [3.254, 2.018, 20.97], [9.734, 7.442, 19.101], [8.504, 5.513, 20.972], [5.781, 2.01, 20.774], [8.179, 0.26, 22.783], [8.207, 3.065, 14.828], [6.356, 7.154, 15.867], [1.786, 9.014, 22.365], [-0.025, 2.031, 18.549], [2.93, 3.768, 22.784], [3.503, 4.466, 15.068], [4.505, 3.357, 18.966], [8.179, 3.758, 22.782], [4.369, 3.768, 21.258], [8.184, 7.262, 22.789], [7.032, 2.009, 22.358], [7.305, 1.452, 16.277], [-0.066, 5.627, 17.136], [5.226, 5.847, 16.995], [1.784, 2.016, 22.36], [1.91, 3.133, 15.284], [0.488, 3.766, 22.734], [8.506, 9.009, 20.971], [1.034, 5.165, 18.762], [8.634, 2.434, 17.39], [9.623, 7.261, 21.263], [9.619, 3.761, 21.258], [0.535, 9.004, 20.78], [7.034, 5.51, 22.361], [2.776, 5.169, 17.679], [5.748, 9.157, 18.536], [2.936, 7.268, 22.791], [3.139, 1.759, 18.658], [4.533, 7.521, 19.157], [6.694, 0.182, 17.597], [4.372, 0.189, 19.114], [5.782, 9.008, 20.776], [5.742, 7.262, 22.734], [4.532, 3.988, 17.092], [5.879, 2.793, 16.246], [5.738, 3.764, 22.732], [1.784, 5.516, 22.364], [4.843, 8.497, 16.796], [0.531, 2.01, 20.776], [0.377, 4.327, 14.706], [9.39, 4.066, 16.098], [5.782, 5.511, 20.776], [7.862, 0.201, 14.753], [0.532, 5.51, 20.778], [9.845, 3.896, 19.139], [1.581, 0.489, 18.347], [2.93, 0.267, 22.782], [8.503, 2.009, 20.968], [1.715, 3.217, 18.92], [0.492, 7.261, 22.739], [0.488, 0.266, 22.733], [9.7, 0.23, 19.157], [3.515, 7.063, 17.533], [1.804, 7.561, 18.423], [9.62, 0.26, 21.258], [9.43, 5.537, 11.012], [7.199, 7.871, 17.679], [6.965, 2.744, 18.995], [8.322, 7.998, 15.106], [3.948, 9.101, 14.545], [6.08, 8.694, 14.455], [2.017, 9.582, 13.691], [8.464, 2.162, 13.01], [0.779, 9.247, 15.264], [3.912, 5.796, 14.881], [6.502, 4.332, 14.251], [1.55, 4.756, 10.019], [0.939, 6.499, 14.775], [5.17, 6.059, 14.391]]}, "run_times": ["melt and quench of 2 cells with the learned potential PET-MAD, 64 runs (158 atoms): 3,214 to 6,331 s each on 4 vCPUs (AMD EPYC, Intel Xeon).", "r²SCAN relaxation, 126 runs (158 atoms): 135 to 856 s each on 16 vCPUs (AMD EPYC, Intel Xeon).", "HSE06 single point, 4 runs (158 atoms): 378 to 540 s each on 16 vCPUs (AMD EPYC)."]}